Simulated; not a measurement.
{"formula": "Ru6ZnP4", "space_group": "P-6m2", "property": "Mössbauer parameters", "of": {"nucleus": "99Ru"}, "method": {"name": "r²SCAN", "program": "dft", "known_error": "In our tests its isomer shifts missed 11 measured ones by 0.06 mm/s on average, of a range of 1.9."}, "notes": ["The parameters are for atoms at rest. Velocities are for the γ ray of 89.4 keV. The coupling is eQVzz, for the excited level's tabulated quadrupole moment Q of +231 mb (Stone, IAEA, INDC(NDS)-0833, 2021). A site's number counts its element's sites in the structure's order.", "The isomer shift is against Ru metal, from the density at the nucleus by a straight line that is fitted to the measured shifts of 11 sites. Four of those are complex ions, which we calculated in salts of our own choice. We haven't compared this nucleus's calculated couplings with measured ones."], "values": {"sites": {"Ru1": {"isomer_shift_mm_per_s": -0.41, "quadrupole_coupling_mm_per_s": -0.4, "Vzz_1e21_V_per_m2": -5.14, "asymmetry": 0.43, "Vzz_axis": "at right angles to c (towards a neighbouring P)"}, "Ru2": {"isomer_shift_mm_per_s": -0.49, "quadrupole_coupling_mm_per_s": -0.68, "Vzz_1e21_V_per_m2": -8.73, "asymmetry": 0.01, "Vzz_axis": "at right angles to c"}}, "mean_isomer_shift_mm_per_s": -0.45}, "structure": {"cell": {"a": 7.007, "c": 3.476}, "sites": [["Ru", "3j", 0.5379, 0.4621, 0], ["Ru", "3k", 0.1908, 0.8092, 0.5], ["Zn", "1a", 0, 0, 0], ["P", "1c", "1/3", "2/3", 0], ["P", "3k", 0.8132, 0.1868, 0.5]], "relaxed_in": "r²SCAN", "starting_structure": "a calculated one from the Alexandria database"}, "ground_state": {"method": "r²SCAN", "program": "dft", "energy_above_hull_meV_per_atom": 46, "magnetic_order": "none"}, "notes_on_the_results": {"notes": ["By Löwdin's projections, Ru1's d orbitals hold 7.41 electrons, and dxy + dx²−y² − (dxz + dyz)/2 − dz² is 0.00, with z along the axis of Vzz; Ru2's d orbitals hold 7.53 electrons, and dxy + dx²−y² − (dxz + dyz)/2 − dz² is +0.08, with z along the axis of Vzz. These counts move charge from anions to cations, so they compare only between sites with like neighbours, and to about 0.03 electron. A positive imbalance makes Vzz more positive, but uneven p orbitals, which aren't counted, often outweigh it."]}, "run_times": {"this_property": ["r²SCAN single point with electric field gradients, 2 runs (11 atoms): 26 s (686 k-points) and 38 s (1,458 k-points) on 4 vCPUs (AMD EPYC).", "r²SCAN single point (11 atoms, 686 k-points): 33 s on 4 vCPUs (AMD EPYC).", "Together these used 6.5 vCPU-minutes."]}}